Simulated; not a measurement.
{"formula": "Sc2TiO5", "space_group": "Cmc2_1", "property": "piezoelectric response", "method": {"name": "r²SCAN, from the Berry phases and stresses of strained cells, the Born charges and the vibrations at Γ, at 0 K", "program": "dft", "known_error": "In our tests of r²SCAN on three crystals like wurtzite, d₃₃ was 2 to 20% from the measured one, and a soft crystal's coefficients, or those whose electrons' and atoms' parts largely cancel, can be much further off."}, "notes": ["The coefficients are the independent ones of one domain, in Voigt's notation, with x along a and y in the plane of a and b. e is for a held strain, and d for a free crystal.", "The remaining notes are on the crystal's structure and ground state.", "In a wide-gap oxide of Ti, V, Nb, Ta, Mo or W, the gap in r²SCAN is typically 0 to 15% below the measured edge of absorption, by our tests."], "caution": "Some of these results are doubtful; see the notes after them.", "values": {"largest_longitudinal_e_C_per_m2": 0.13, "largest_longitudinal_d_pC_per_N": 0.8, "largest_shear_d_pC_per_N": 2.3, "size_of_hydrostatic_d_pC_per_N": 0.2, "largest_longitudinal_g_mV_m_per_N": 5.5, "largest_thickness_coupling_k2_percent": 0.0, "largest_shear_thickness_coupling_k2_percent": 0.4, "largest_clamped_film_e31f_C_per_m2": 0.22, "largest_harvesting_figure_GPa": 0.3, "e_C_per_m2": {"e15": -0.03, "e24": 0.2, "e31": -0.01, "e32": -0.07, "e33": -0.01}, "d_pC_per_N": {"d15": -0.3, "d24": 2.3, "d31": 0.1, "d32": -0.3, "d33": 0.0}, "elastic_constants_GPa": {"C11": 288, "C12": 144, "C13": 110, "C22": 293, "C23": 96.7, "C33": 282, "C44": 87.7, "C55": 85.9, "C66": 35.8}}, "structure": {"cell": {"a": 3.844, "b": 10.14, "c": 10.242}, "sites": [["Sc", "4a", 0, 0.1372, 0], ["Sc", "4a", 0, 0.1943, 0.3129], ["Ti", "4a", 0, 0.1331, 0.6226], ["O", "4a", 0, 0.0371, 0.1824], ["O", "4a", 0, 0.0539, 0.455], ["O", "4a", 0, 0.2289, 0.8049], ["O", "4a", 0, 0.3008, 0.4957], ["O", "4a", 0, 0.3148, 0.1332]], "relaxed_in": "r²SCAN", "starting_structure": "a calculated one from the Materials Project"}, "ground_state": {"method": "r²SCAN", "program": "dft", "energy_above_hull_meV_per_atom": 0, "magnetic_order": "none"}, "notes_on_the_results": {"notes": ["The longitudinal e is largest in size along (x, y, z) = (0.00, 0.82, 0.57), at +0.13 C/m². Of that, −0.03 comes from the electrons with the atoms held, and +0.16 from the atoms' shifts, to which the vibration at 441 cm⁻¹ (80% O and 18% Sc, by kinetic energy) gives +0.17.", "A plate's most nearly longitudinal thickness vibration has a coupling k² of under 0.1%, however the plate is cut. A shear thickness vibration's k² is up to 0.4%, with the normal along b.", "In a film that its substrate holds in the plane, the transverse coefficient e₃₁,f, which is the charge on its faces for a stretch in the plane, is up to 0.22 C/m² in size, with the film's normal along (x, y, z) = (0.00, 0.80, 0.61). The harvesting figure e₃₁,f²/ε is up to 0.3 GPa, with the normal along (x, y, z) = (0.00, 0.81, 0.58), where the film's relative permittivity is 16.4.", "In size, the largest longitudinal d is 0.8 pC/N, along (x, y, z) = (0.00, 0.82, 0.58). The largest voltage coefficient g of a plate with electrodes on its faces, which is d over the free crystal's permittivity, both along its normal, is 5.5 mV m/N, along (x, y, z) = (0.00, 0.84, 0.54). The largest shear coefficient of any cut is 2.3 pC/N in size, with the field along b, and the shear in a plane that contains the field. The hydrostatic coefficient, which is the polarisation that an equal pressure on all sides gives, is 0.2 pC/N in size. For a field along the polar axis, in whichever sense gives the larger result, the least of the three principal strain coefficients is −0.1 pC/N. That is no further from zero than its error of 0.8 pC/N, so its sign isn't settled."]}, "run_times": {"this_property": ["r²SCAN DFPT Γ-point phonons, permittivity and Born charges with their ground state (16 atoms, 48 k-points, 192-point k-mesh for the field's response in a reduced basis): 4.5 min on 16 vCPUs (AMD EPYC).", "r²SCAN single point with Berry-phase polarisation, 7 runs (16 atoms, 147 k-points): 36 to 49 s each on 4 vCPUs (AMD EPYC), summing to 5.3 min.", "Together these used 94 vCPU-minutes."]}}